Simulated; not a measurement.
{"formula": "ZnAs2O4", "space_group": "P2_1/c", "property": "point defect", "of": {"defect": "N on O's site", "site": ["O", "4e", 0.3915, 0.6295, 0.0836]}, "method": {"name": "r²SCAN+rVV10 supercell at one k-point, searched from several starting structures in PBEsol, corrected for its size, and set against HSE06's band edges", "program": "VASP 6.6.1, with our DFT code for the band edges and the permittivity, and pydefect 0.10.1 for the correction", "known_error": "Twenty-four acceptors' levels were 0.26 eV from measured ones on average, and mostly too deep; formation energies were 0.5 eV off for Schottky and Frenkel pairs, nearly all in halides, and a like calculation of neutral oxygen vacancies was 0.8 eV off."}, "notes": ["N₂ and O₂ are taken as no richer than at 1000 K and 1 bar, and all else is at 0 K.", "The remaining notes are on the crystal's structure and ground state.", "The gap in r²SCAN+rVV10 is typically 20 to 30% too narrow, by our tests."], "caution": "Some of these results are doubtful; see the notes after them.", "structure": {"cell": {"a": 4.531, "b": 4.989, "c": 17.469, "beta": 91.07}, "sites": [["Zn", "4e", 0.2452, 0.0122, 0.2487], ["As", "4e", 0.0094, 0.7267, 0.0906], ["As", "4e", 0.4926, 0.7175, 0.9068], ["O", "4e", 0.0093, 0.2346, 0.8091], ["O", "4e", 0.1097, 0.6204, 0.9117], ["O", "4e", 0.3915, 0.6295, 0.0836], ["O", "4e", 0.496, 0.2372, 0.6936]], "relaxed_in": "r²SCAN+rVV10", "starting_structure": "a measured one from the Crystallography Open Database"}, "values": {"host_band_gap_eV": 4.84, "stable_charges": [1, 0, -1], "transition_levels": [{"charges": "+1/0", "above_valence_band_eV": 0.26, "below_conduction_band_eV": 4.59}, {"charges": "0/-1", "above_valence_band_eV": 1.72, "below_conduction_band_eV": 3.12}], "formation_energy_with_fermi_level_at_valence_band_top_eV": {"+1": 2.87, "0": 3.13, "-1": 4.84}, "formation_energy_with_fermi_level_in_mid_gap_eV": 2.42, "growth_for_these_energies": {"favours_the_defect": "most", "chemical_potentials_from_elements_at_0_K_eV": {"N": -1.03, "O": -2.22}, "in_equilibrium_with": ["elemental As", "N₂ gas at 1000 K and 1 bar", "solid Zn₃As₂O₆ from the Materials Project"]}, "unpaired_electrons": {"+1": 0, "0": 1, "-1": 0}, "capture_of_a_carrier": {"charge_before": 0, "captures": "electron", "zero_phonon_line_eV": 3.12, "relaxation_energy_eV": 0.84, "mean_phonon_energy_meV": 57, "huang_rhys_factor": 14.8, "classical_barrier_to_nonradiative_capture_eV": 1.54, "emission_peak_if_radiative_eV": 2.28, "emission_width_at_300_K_eV": 0.58}}, "ground_state": {"method": "r²SCAN+rVV10", "program": "our DFT code", "energy_above_hull_meV_per_atom": 0, "magnetic_order": "none"}, "notes_on_the_results": {"notes": ["Charges from +1 to −1 were calculated, in a supercell of 112 atoms whose images lie 10.0 Å apart. There, at one mean-value k-point, away from Γ, VASP relaxed eleven defect structures with PBEsol, and then, with r²SCAN+rVV10, the best at each charge that the defect held. A relaxation stops, often at its first step in the second functional, once it is predicted to gain under 4 meV more in the first or 8 meV in the second, and that gain is counted. One that runs out of steps may have up to 50 meV left. The size correction (after Kumagai and Oba) uses a static permittivity of 6.7 to 9.8 by axis. Of three sites it is on the one that is lowest at a charge of −1, by 0.13 and 0.15 eV in PBEsol. Its other charges were started only there, and on another site its levels may differ. Of the four sites that O has, only three were calculated.", "Aligned by the mean electrostatic potential, HSE06's valence-band top lies 0.53 eV below r²SCAN+rVV10's, and its conduction-band bottom 0.38 eV above r²SCAN+rVV10's, whose gap is 3.93 eV with the supercell's settings. Unless it is said below, a deep level stays put while those edges move, so its depth changes by that edge's shift.", "At a charge of −1, it has 2 As at 1.79 Å, where O had 2 As at 1.81 Å. At a charge of 0, with one unpaired electron and 70% of the atoms' spin on one N, it has 2 As at 1.84 to 1.88 Å, where O had 2 As at 1.81 Å. At a charge of +1, it has 2 As at 1.74 to 1.85 Å, where O had 2 As at 1.81 Å, and lies 0.3 Å off the site.", "At a charge of 0 the defect can capture an electron from the conduction-band bottom, which frees 3.12 eV. The atoms then move, by 2.6 amu^½ Å in mass-weighted distance, and give 0.84 eV to phonons, so the emission peaks at 2.28 eV. Of that relaxation, 0.19 eV is the correction for the cell's size, mostly for the ions' polarisation beyond it. The motion and its forces are only those within the cell. By the forces that set off that motion, the phonons' mean energy is 57 meV, and so the Huang–Rhys factor is 15. That makes the band 0.52 eV wide at half its height in the cold, and 0.58 eV at 300 K. The two states' parabolas cross 1.5 eV up, which is the classical barrier to capture without light. Any error in HSE06's gap passes into these energies. Stiff modes rule the phonons' mean energy, so the Huang–Rhys factor is a lower bound. The electron is taken from its band's edge, though by this method it first traps itself in this crystal, by 0.51 eV, which would lower the zero-phonon line by as much. In our tests in GaN, this method's emission peaks were 0.15 to 0.9 eV too low.", "The level (+1/0) lies inside r²SCAN's own valence band, and would leave the gap if it moved with that edge to HSE06's. By this method, the last hole at a charge of +1 is bound hardly more deeply, if at all, than one that traps itself in the perfect crystal, which gains 0.39 eV with its self-interaction avoided. So it may belong or pass to the host, and that charge may not be stable. Only the nearest neighbours are listed, so longer bonds may be left out. HSE06 often makes so wide a gap too narrow, by a few tenths of an eV or, in the widest, by over 2 eV, so levels may lie further from one edge or both than is given, and one just inside the true gap may be missed. The edges' error also passes into the formation energies of charged states, and of those with a shallow or localised carrier.", "The remaining notes are on the crystal's structure and ground state.", "An estimate puts this formula's other structure higher. It rests on a stored DFT result in our DFT code's r²SCAN+D4, shifted by a fit to the scale of our DFT code's r²SCAN+rVV10. Only the shift depends on a structure that a learned potential relaxed."]}, "run_times": {"this_property": ["Our DFT code, r²SCAN single point, 2 runs (28 atoms): 12 s (24 k-points) and 58 s (96 k-points) on 4 vCPUs (Intel Xeon).", "Our DFT code, r²SCAN single point with band energies, 4 runs (28 atoms): from 17 s (50 k-points, bands at 4 k-points) to 98 s (24 k-points, bands at 32 k-points) on 4 vCPUs, summing to 4.3 min.", "Our DFT code, HSE06 single point with band energies (28 atoms, 18 k-points, bands at 2 k-points): 3.2 min on 16 vCPUs (Intel Xeon Platinum 8124M).", "Our DFT code, r²SCAN DFPT Γ-point phonons, permittivity and Born charges with their ground state (28 atoms, 24 k-points, further k-points of its own for the field's response): 3.6 min on 4 vCPUs (AMD EPYC).", "pydefect, finite-size charge corrections, 12 runs: 3 to 4 s each on 4 vCPUs (AMD EPYC), summing to 40 s.", "Its runs, timed or not, include those on the perfect crystal, and any on an element, but not those behind its hull of competing phases."]}}